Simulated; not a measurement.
{"formula": "ZnWO4", "space_group": "P2/c", "property": "a structure, formation energy and energy above competing phases from up to four learned potentials", "method": {"name": "a look by learned potentials, starting from the crystal as relaxed in r²SCAN", "program": "UPET 0.3.1; MACE 0.3.16; ASE 3.30", "run_in": "the learned potential PET-MAD", "as_run": ["Learned potentials relaxed the crystal again, with its symmetry kept, so the structure and all values here come from their relaxations and not from DFT's. They give no moments and no gap. This is PET-MAD's structure."], "in_general": "Up to four learned potentials, and not DFT, relax the crystal, its elements and its likeliest competing phases: PET-MAD 1.6 and PET-OMATPES, which learned r²SCAN, and PET-OMat and MACE-MPA-0, which learned PBE. The first that suits it gives the values. None has dispersion or tells magnetic orders apart. For nine in ten dense, nonmagnetic crystals, volume was within 1% of r²SCAN's, and energy above competing phases within 25 meV per atom. ASE relaxes each structure, and our own scripts compare their energies. A gas is taken as a solid, with a fixed correction to r²SCAN's gas in the potentials that learned that functional."}, "notes": ["potential | learned from | space group | volume (Å³ per atom) | formation energy (eV per atom) | height above the lowest mixture (meV per atom) | height above the formula's lowest other listed structure (meV per atom)", "Fixed settings of the potentials' relaxations of a crystal and its competing phases, unless a run says otherwise: BFGS moves the atoms and the cell together, in steps of up to 0.15 Å, until the forces are under 0.003 eV/Å or ten energies in a row lie within 0.04 meV per atom. It stops after 300 steps, or fewer in a cell of over 20 atoms, and has then settled only if its energy moved by under 2 meV per atom in the last fifth of those steps."], "structure": {"cell": {"a": 4.675, "b": 5.725, "c": 4.912, "beta": 90.57}, "sites": [["Zn", "2e", 0, 0.1797, 0.25], ["W", "2f", 0.5, 0.683, 0.25], ["O", "4g", 0.2438, 0.124, 0.5969], ["O", "4g", 0.2832, 0.394, 0.0635]], "relaxed_in": "r²SCAN", "starting_structure": "a measured one from the Crystallography Open Database"}, "values": {"volume_in_a_learned_potential_at_its_own_relaxed_structure_in_Å³_per_atom": 10.93, "formation_energy_in_a_learned_potential_at_its_own_relaxed_structures_in_eV_per_atom": -2.152, "energy_above_competing_phases_in_a_learned_potential_at_its_own_relaxed_structures_in_meV_per_atom": -58}, "notes_on_the_results": {"notes": ["Learned potentials relaxed the crystal again, with its symmetry kept, so the structure and all values here come from their relaxations and not from DFT's. They give no moments and no gap. This is PET-MAD's structure.", "Relaxed ZnWO₄: space group P2/c, 12 atoms in the primitive cell, 10.93 Å³ per atom, 7.93 g/cm³", "{\"group\": \"P2/c\", \"cell\": {\"a\": 4.671, \"b\": 5.706, \"c\": 4.921, \"beta\": 90.73}, \"sites\": [[\"Zn\", \"2e\", 0, 0.1786, 0.25], [\"W\", \"2f\", 0.5, 0.6829, 0.25], [\"O\", \"4g\", 0.2423, 0.1236, 0.5983], [\"O\", \"4g\", 0.2836, 0.3934, 0.0635]]}", "Neighbours: Zn has 6 O (2 at 2.03, 2 at 2.07 and 2 at 2.20 Å) [ZnO₆ octahedron, angles 77 to 106°]. W has 6 O (2 at 1.79, 2 at 1.91 and 2 at 2.14 Å) [WO₆ octahedron, uneven bonds, angles 74 to 104°]. O1 has 1 W at 1.79 Å and 2 Zn at 2.07 and 2.20 Å. O2 has 2 W at 1.91 and 2.14 Å and 1 Zn at 2.03 Å. The shortest Zn–Zn distance is 3.19 Å, W–W 3.23 Å and Zn–W 3.46 Å.", "PET-MAD | r²SCAN | P2/c | 10.93 | −2.152 | −58 | −52", "PET-OMATPES | r²SCAN | P2/c | 11.02 | −2.098 | −57 | −58", "PET-OMat | PBE | P2/c | 11.56 | not given | not given | −48", "MACE-MPA-0 | PBE | P2/c | 11.60 | not given | not given | −44", "Each potential's energies are on its own scale. It relaxed the elements too, and the listed phases that were likeliest to compete: 10 compounds of other formulas and one other structure of this formula. In PET-MAD the energy above these competing phases is −58 meV per atom, which is the height above the mixture.", "PET-OMat and MACE-MPA-0 learned the oxides and fluorides of W with a Hubbard U and the metal without, so those energies can't be compared. Given the above, the following numbers count as no result, and can be far off. PET-OMat gave a formation energy of −0.863 eV per atom and a height of 0 meV per atom above the lowest mixture. MACE-MPA-0 gave a formation energy of −0.796 eV per atom and a height of −8 meV per atom above the lowest mixture.", "In PET-MAD and PET-OMATPES, the lowest mixture is 67% WO₃ (from the Materials Project, space group Pbcn) and 33% ZnO (from the Materials Project, space group P6_3mc), by atoms. In PET-OMat, it is 67% WO₃ (from the Materials Project, space group Pm-3m, relaxed from P4/nmm) and 33% ZnO (from the Materials Project, space group P6_3mc), by atoms. In MACE-MPA-0, it is 67% WO₃ (from the Materials Project, space group P-1) and 33% ZnO (from the Materials Project, space group P6_3mc), by atoms. In each potential, the formula's lowest other listed structure is ZnWO₄ (from the Materials Project, space group C2/c).", "Relaxing the crystal took 13 steps in PET-MAD, 14 steps in PET-OMATPES (from PET-MAD's result), 16 steps in PET-OMat and 17 steps in MACE-MPA-0."]}, "run_times": {"this_calculation": ["The learned potentials MACE-MPA-0, PET-MAD, PET-OMat and PET-OMATPES, relaxation in each, 17 runs: from 20 s (2 atoms) to 97 s (32 atoms) on 4 vCPUs (AMD EPYC), summing to 12 min."]}}